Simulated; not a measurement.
{"formula": "CoOs2F12", "space_group": "P-1", "property": "orbital make-up of the electronic states", "method": {"name": "r²SCAN+U+rVV10 (U = 2.3 eV on Co), with Löwdin's projections of the states", "program": "our DFT code", "known_error": "In our tests on eleven compounds of Cr to Ni, VASP's U, which acts on other orbitals than our DFT code's, gave the d states 1 to 9 points more of the valence edge, in one made the lowest empty state another band's, and moved the d states' centre up by up to 0.4 eV and the anion's p down by up to 0.6 in the five where those were compared, while another choice of orbitals often changes a share by 10 to 60% of itself."}, "notes": ["Our DFT code projects the states on free atoms' orbitals, made orthogonal by Löwdin's method, and our own script averages over energy, so counts and shares are approximate.", "A shell's centre is the mean energy of the middle 80% of its filled states, over all its element's atoms, and its marks are the means around their 10% and 90% points. Its count includes its share of the bonds, so a formally empty shell has one too.", "What a shell has below the lowest energy that is counted, as in the 2s bands of N, O and F, is left out, so its count can be short.", "Energies are from the valence-band top, and states are counted down to −12 eV. A shell may have gaps between its marks, so its centre is a mean and needn't be a level. Weight in a distant band can pull a mark far out, and the centre too.", "The U lowers the filled states of the shell that it acts on and raises the empty ones, so these figures depend on its size.", "The shares of the highest filled and the lowest empty state are means over any states that are degenerate with them. Those within 0.3 eV can differ, since a flatter band nearby can outweigh that state.", "The rest of the states lies in shells that aren't named, such as most elements' outer s, or in no orbital, as between the atoms. Most metals' empty p shells aren't projected on, so their neighbours' counts and shares take in part of that weight.", "These states are calculated without spin–orbit coupling, which would split Os 5d.", "The remaining notes are on the crystal's structure and ground state.", "With spin–orbit coupling a gap in r²SCAN+U+rVV10 is usually too narrow, so it needn't be nearer the real one than the gap without.", "The magnetic orders were compared without spin–orbit coupling, which is strong on Os, and can change which is lowest.", "r²SCAN+U+rVV10 can choose the wrong magnetic order, or give one to a crystal that really has none."], "caution": "The crystal's structure or ground state is in some doubt; see the notes after the results.", "values": {"filled_shells": {"Co 3d": {"electrons_per_atom": 7.1, "centre_eV": -2.55, "lower_mark_eV": -5.9, "upper_mark_eV": -0.7}, "Os 5d": {"electrons_per_atom": 5.0, "centre_eV": -4.4, "lower_mark_eV": -7.3, "upper_mark_eV": -0.1}, "F 2p": {"electrons_per_atom": 5.5, "centre_eV": -4.31, "lower_mark_eV": -6.9, "upper_mark_eV": -2.3}}, "shares_within_0.3_eV_of_the_valence_band_top_percent": {"Os 5d": 50, "F 2p": 43, "Co 3d": 6, "the rest": 2}, "shares_within_0.3_eV_of_the_conduction_band_bottom_percent": {"Os 5d": 69, "F 2p": 29, "the rest": 2}, "shares_of_the_highest_filled_state_percent": {"Os 5d": 41, "F 2p": 39, "Co 3d": 19, "the rest": 1}, "shares_of_the_lowest_empty_state_percent": {"Os 5d": 71, "F 2p": 27, "the rest": 3}}, "structure": {"cell": {"a": 4.933, "b": 5.366, "c": 8.479, "alpha": 74.45, "beta": 89.8, "gamma": 62.81}, "sites": [["Co", "1a", 0, 0, 0], ["Os", "2i", 0.2554, 0.5053, 0.7405], ["F", "2i", 0.0183, 0.2591, 0.1303], ["F", "2i", 0.0275, 0.2611, 0.4461], ["F", "2i", 0.0572, 0.2582, 0.794], ["F", "2i", 0.4451, 0.7386, 0.7071], ["F", "2i", 0.4631, 0.7443, 0.0546], ["F", "2i", 0.4761, 0.7397, 0.3686]], "relaxed_in": "r²SCAN+U+rVV10 (U = 2.3 eV on Co)", "starting_structure": "a guess, made by putting other elements into another crystal's structure, and relaxing or resizing it with learned potentials"}, "ground_state": {"method": "r²SCAN+U+rVV10", "program": "our DFT code", "energy_above_hull_meV_per_atom": 0, "magnetic_order": "antiferromagnetic"}, "notes_on_the_results": {"notes": ["The remaining notes are on the crystal's structure and ground state.", "The electrons with a U may settle in several states, and this is the lowest that a search found in this cell.", "The ground state's band edges weren't searched for again with spin–orbit coupling, so its gap with that may be too wide.", "The crystal has moments on Os, which has no U, and in our tests on such compounds the gap in r²SCAN+U+rVV10 was typically a third of HSE06's."]}, "run_times": {"this_property": ["Our DFT code, r²SCAN+U+rVV10 single point with density of states (30 atoms, 108 k-points, 624-point k-mesh for the density of states, spin-polarised): 5.7 min on 16 vCPUs (AMD EPYC)."]}}